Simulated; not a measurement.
{"material": "Pm-3m LaPd₃(110) on Pm-3m VTc(110)", "family": "joints between two conductors", "design": {"substrate": "VTc", "film": "LaPd3", "fit": 1}, "method": "One abrupt interface between two stoichiometric slabs in vacuum, at 0 K, with the film strained to the substrate. Indices are on the axes of each space group's standard setting. Each crystal was relaxed beforehand in r²SCAN+rVV10 in VASP. The learned potential PET-MAD ranked its faces and endings, and with D3 chose the arrangement, and but for magnetic metals and some other magnets set the film's thinning and inner displacements and each slab's far face, which DFT holds as they are. r²SCAN+rVV10 in our DFT code (PAW, 480 eV, dipole correction) relaxed up to 6 Å on each side of the interface, and the same atoms of each slab alone, for up to three pairs of endings. The values are those of the pair with the highest work of separation less the cost of its two cuts, which is the potential's less what the bare slabs gain in DFT.", "check_against_measurements": {"summary": "The works were compared with published values for 30 pairs. The 6 pairs of solid elements, whose values rest on estimated surface energies, were 0.27 J/m² off (root mean square), but the 24 of a metal on a carbide, nitride or boride, mostly measured as liquid drops and then raised by 28% (the median by which the solid metals' calculated surface energies exceed their liquids' measured surface tensions), were 1.3 J/m² too high on average, and their differences hardly beat predicting none (1.15 against 1.26 J/m²). The work functions of 41 faces, nearly all of elements, were 0.31 eV off, and 0.11 eV too low on average. Works between other compounds, and the distance, are unchecked. About a fifth of the library was added after this comparison: most of its magnets, ordered alloys and semimetals, every crystal of over 24 atoms, and those with Pr, Nd or a noble gas.", "properties": {"work of separation": {"bar": "missed, with an error in a change of 1.18 J/m², against a bar of 0.45 and 1.44 for predicting no change", "least_change_taken_as_resolved": "1.45 J/m²"}, "contact potential": {"bar": "missed, with an error in a change of 0.41 eV, against a bar of 0.30 and 0.82 for predicting no change", "least_change_taken_as_resolved": "0.45 eV"}}}, "warnings": ["Nothing tests how far the two crystals would react in time, or whether this interface could be grown. Other faces, endings or oxygen contents can give very different values."], "substrate": {"formula": "VTc", "space_group": "Pm-3m", "lattice_lengths_A": [3.003, 3.003, 3.003], "face": "(110)", "cells_in_the_ending": 1, "outer_planes_before_relaxing": "VTc, VTc at 2.1 Å", "on_the_relaxed_bare_face": "each element's outermost atom lies at a depth of 0.0 Å for Tc and 0.0 Å for V", "bare_work_function_eV": 4.85}, "film": {"formula": "LaPd3", "space_group": "Pm-3m", "lattice_lengths_A": [4.184, 4.184, 4.184], "face": "(110)", "cells_in_the_ending": 1, "outer_planes_before_relaxing": "Pd₂, LaPd at 1.5 Å, Pd₂ at 3.0 Å", "on_the_relaxed_bare_face": "each element's outermost atom lies at a depth of 0.0 Å for Pd and 1.1 Å for La", "note": "The lattice lengths are the unstrained crystal's, and the bare levels the strained film's.", "bare_work_function_eV": 4.2}, "fit": "1 cell of LaPd₃(110) on 2 of VTc(110), with [001] along [1-10], in 25.5 Å² and 40 atoms; the film is strained by +1.5% and +1.5% in the plane and −1.1% along its normal", "values": {"work_of_separation_J_per_m2": 4.19, "shortest_distance_across_A": 2.5, "contact_potential_eV": -0.65}, "standard_errors": {}, "definitions": {"work_of_separation_J_per_m2": "The energy to part the interface into two relaxed slabs, with the film still strained.", "shortest_distance_across_A": "The shortest distance between an atom of the substrate and one of the film.", "contact_potential_eV": "The film's work function less the substrate's, on the bare faces that join."}, "search": ["the learned potential PET-MAD, with D3's dispersion, relaxed 30 placings of 3 pairs of endings, and has a work of separation of 4.31 J/m² for this one", "VTc ends, before relaxing and in one cell of its face, in VTc, VTc at 2.1 Å", "LaPd₃ ends, before relaxing and in one cell of its face, in Pd₂, LaPd at 1.5 Å, Pd₂ at 3.0 Å"], "other_endings": ["in the same DFT with LaPd₃ ending in Pd, LaPd at 1.5 Å, Pd₂ at 3.0 Å (the cut goes through a plane of Pd₂, and leaves it partly filled, with Pd), which ranks 0.88 J/m² behind: contact potential −1.34 eV and work of separation 3.30 J/m², with a bare work function of 3.51 eV for LaPd₃ and Pd–V nearest across (its joined cell's furthest atom, of Pd, moved 0.83 Å)"], "bonding": "shortest distance across 2.50 Å (Pd–V, the film's atom first); contacts within 1.17 times their covalent radii and 0.7 Å of both atoms' shortest: Pd–V 15.7 per nm² at 2.50–2.60 Å, Pd–Tc 15.7 per nm² at 2.90 Å, La–Tc 7.8 per nm² at 3.50 Å", "structure": {"cell_A": [[0.0, 4.247, 0.0], [-6.006, 0.0, 0.0], [0.0, 0.0, 35.84]], "symbols": "V Tc V Tc V Tc V Tc V Tc V Tc V Tc V Tc V Tc V Tc V Tc V Tc La Pd Pd Pd La Pd Pd Pd La Pd Pd Pd La Pd Pd Pd", "substrate_atoms": 24, "positions_from_the_learned_potential_A": [[-3.0, 2.12, 6.71], [-1.49, 4.24, 6.74], [-3.0, 4.24, 8.74], [-1.5, 2.12, 8.76], [-3.0, 2.12, 10.86], [-1.5, 4.25, 10.85], [-3.0, 4.25, 12.95], [-1.5, 2.12, 12.96], [-3.0, 2.13, 15.07], [-1.5, 4.25, 15.04], [-3.0, 0.0, 17.03], [-1.51, 2.12, 17.14], [-6.0, 2.12, 6.71], [-4.5, 4.24, 6.74], [-6.0, 4.24, 8.74], [-4.5, 2.12, 8.76], [-0.0, 2.12, 10.86], [-4.5, 4.25, 10.85], [-0.0, 0.0, 12.95], [-4.51, 2.12, 12.96], [-0.0, 2.12, 15.11], [-4.51, 0.0, 15.04], [-6.0, 0.0, 17.15], [-4.49, 2.12, 17.14], [-3.0, 2.12, 29.13], [-6.0, 2.11, 28.93], [-1.55, 4.24, 27.74], [-4.44, 4.24, 27.75], [-6.0, 2.12, 26.17], [-3.0, 2.12, 26.28], [-4.49, 4.24, 24.75], [-1.5, 4.24, 24.75], [-3.0, 2.12, 23.26], [-6.0, 2.12, 23.28], [-1.48, 4.24, 21.89], [-4.52, 4.24, 21.89], [-6.0, 2.12, 20.29], [-3.0, 2.12, 20.27], [-4.35, 4.24, 19.14], [-1.64, 4.24, 19.14]], "relaxed_positions_A": [[-3.0, 2.12, 6.71], [-1.49, 4.24, 6.74], [-3.0, 4.24, 8.74], [-1.5, 2.12, 8.76], [-3.0, 2.12, 10.86], [-1.5, 4.25, 10.85], [-3.0, 4.25, 12.97], [-1.5, 2.12, 12.97], [-3.0, 2.12, 15.09], [-1.5, 4.25, 15.08], [-3.0, -0.0, 17.05], [-1.5, 2.12, 17.2], [-6.0, 2.12, 6.71], [-4.5, 4.24, 6.74], [-6.0, 4.24, 8.74], [-4.5, 2.12, 8.76], [-0.0, 2.12, 10.86], [-4.5, 4.25, 10.85], [0.0, -0.0, 12.97], [-4.51, 2.12, 12.98], [0.0, 2.12, 15.13], [-4.51, -0.0, 15.08], [-6.01, -0.0, 17.17], [-4.5, 2.12, 17.2], [-3.0, 2.13, 29.19], [-6.0, 2.12, 28.99], [-1.56, 4.24, 27.8], [-4.44, 4.24, 27.81], [-6.01, 2.12, 26.23], [-3.0, 2.12, 26.34], [-4.5, 4.24, 24.81], [-1.5, 4.24, 24.81], [-3.0, 2.12, 23.34], [-6.0, 2.12, 23.34], [-1.47, 4.24, 21.92], [-4.54, 4.24, 21.93], [-6.0, 2.12, 20.36], [-3.0, 2.12, 20.37], [-4.34, 4.24, 19.17], [-1.66, 4.24, 19.17]], "largest_force_eV_per_A": 0.014}, "run_times": ["structure search with the learned potential PET-MAD and D3 (40 atoms): 114 s on 16 vCPUs (Intel Xeon).", "r²SCAN+rVV10 relaxation of a slab in our DFT code, 5 runs (16 to 40 atoms): 26 to 192 s each on 16 vCPUs (Intel Xeon).", "r²SCAN+rVV10 single point of a slab in our DFT code, 5 runs (16 to 40 atoms): 20 to 155 s each on 16 vCPUs (AMD EPYC, Intel Xeon)."]}